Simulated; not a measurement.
{"formula": "LaRh2Ge2", "space_group": "P4/nmm", "property": "plasma frequency and Fermi velocity", "method": {"name": "r²SCAN", "program": "The DFT code and BoltzTraP2 26.3.1", "known_error": "In our tests on 28 metals, its plasma frequencies missed the measured ones by 13% in the median and were mostly too high, most of all in the magnets Fe and FeSn, at 1.7 and 2.6 times the measured."}, "notes": ["BoltzTraP2 interpolated the bands from 276 irreducible k-points. The sums over the Fermi surface are at 300 K, without spin–orbit coupling. The plasma frequency is Drude's, unscreened. All electrons are taken to have one mean free path λ, which isn't calculated. Correlations that make electrons heavier are left out."], "caution": "The crystal's structure or ground state is in some doubt; see the notes after the results.", "structure": {"origin_choice": 2, "cell": {"a": 4.301, "c": 10.059}, "sites": [["La", "2c", 0.25, 0.25, 0.2565], ["Rh", "2a", 0.75, 0.25, 0], ["Rh", "2c", 0.25, 0.25, 0.6257], ["Ge", "2b", 0.75, 0.25, 0.5], ["Ge", "2c", 0.25, 0.25, 0.8726]], "relaxed_in": "r²SCAN", "starting_structure": "a calculated one from the Alexandria database"}, "values": {"plasma_frequency_eV": 4.11, "rms_fermi_velocity_1e5_m_per_s": 4.57, "resistivity_times_mean_free_path_1e-16_ohm_m2": 14.0, "lowest_plasma_frequency_eV": 2.25, "highest_plasma_frequency_eV": 4.77, "resistivity_times_mean_free_path_along_best_axis_1e-16_ohm_m2": 10.4, "resistivity_times_mean_free_path_along_worst_axis_1e-16_ohm_m2": 44.6}, "ground_state": {"method": "r²SCAN", "program": "dft", "energy_above_hull_meV_per_atom": 21, "magnetic_order": "none"}, "notes_on_the_results": {"notes": ["The plasma frequency is 4.77 eV in the ab plane and 2.25 along c, with a root mean square of 4.11. On their own k-mesh, these sums have 0.58 states per eV and atom at the Fermi level.", "The resistivity times λ is 10.4 × 10⁻¹⁶ Ω m² in the ab plane and 44.6 along c, with a harmonic mean of 14.0.", "The remaining notes are on the crystal's structure and ground state.", "The crystal lies 21 meV per atom above another structure of this formula, one from the Materials Project in space group I4/mmm."]}, "run_times": {"this_property": ["r²SCAN single point with band energies (10 atoms, 256 k-points, bands at 50 k-points): 14 s on 4 vCPUs (AMD EPYC).", "r²SCAN single point with band energies, 4 runs (10 atoms, 256 k-points): from 12 s (bands at 126 k-points) to 23 s (bands at 320 k-points) on 16 vCPUs (AMD EPYC), summing to 68 s.", "BoltzTraP2, band interpolation and Boltzmann transport, 3 runs (10 atoms, 9 bands): from 4 s (50 irreducible k-points) to 4 s (276 irreducible k-points) on 4 vCPUs (AMD EPYC), summing to 12 s.", "Together these used 20 vCPU-minutes."]}}